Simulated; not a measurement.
{"formula": "Sc6Au5Zn", "space_group": "Cmmm", "property": "Mössbauer parameters", "of": {"nucleus": "197Au"}, "method": {"name": "r²SCAN", "program": "dft", "known_error": "Those of linear gold(I) were 11 to 38% too small, and those of square-planar gold(III) up to 1.9 mm/s off, most of all where the measured one is near zero."}, "notes": ["Spin–orbit coupling is left out, which can move the gradients at and beside Au. In our tests it moved some heavy elements' by next to nothing, and Bi's in Bi₂Se₃ by over half.", "The line was fitted to shifts from −1.47 to +2.45 mm/s, so one outside that range may be further off."], "caution": "Some of these results are doubtful; see the notes after them.", "values": {"sites": {"Au1": {"isomer_shift_mm_per_s": null, "quadrupole_splitting_mm_per_s": -1.44, "Vzz_1e21_V_per_m2": -13.3, "asymmetry": 0.36, "Vzz_axis": "along c"}, "Au2": {"isomer_shift_mm_per_s": null, "quadrupole_splitting_mm_per_s": 0.15, "Vzz_1e21_V_per_m2": 1.37, "asymmetry": 0.47, "Vzz_axis": "along c"}, "Au3": {"isomer_shift_mm_per_s": null, "quadrupole_splitting_mm_per_s": -1.03, "Vzz_1e21_V_per_m2": -9.42, "asymmetry": 0.44, "Vzz_axis": "along a"}}}, "structure": {"cell": {"a": 4.745, "b": 14.465, "c": 6.738}, "sites": [["Sc", "4k", 0, 0, 0.2438], ["Sc", "8n", 0, 0.3328, 0.2545], ["Au", "2b", 0.5, 0, 0], ["Au", "4i", 0, 0.1738, 0], ["Au", "4j", 0, 0.1492, 0.5], ["Zn", "2c", 0.5, 0, 0.5]], "relaxed_in": "r²SCAN", "starting_structure": "a calculated one from the Alexandria database"}, "ground_state": {"method": "r²SCAN", "program": "dft", "energy_above_hull_meV_per_atom": 0, "magnetic_order": "none"}, "notes_on_the_results": {"notes": ["The parameters are for atoms at rest. Velocities are for the γ ray of 77.3 keV. The splitting has the sign of eQVzz, for the ground level's tabulated quadrupole moment Q of +547 mb (Stone, IAEA, INDC(NDS)-0833, 2021). A site's number counts its element's sites in the structure's order.", "At Au1 the isomer shift comes out as +5.87 mm/s.", "At Au2 the isomer shift comes out as +5.62 mm/s.", "At Au2, a coarser mesh of k-points changes the quadrupole splitting by 0.01 mm/s.", "At Au3 the isomer shift comes out as +6.05 mm/s.", "By Löwdin's projections in the DFT code, Au1's d orbitals hold 9.59 electrons, and dxy + dx²−y² − (dxz + dyz)/2 − dz² is +0.01, with z along the axis of Vzz; Au2's d orbitals hold 9.60 electrons, and dxy + dx²−y² − (dxz + dyz)/2 − dz² is 0.00, with z along the axis of Vzz; Au3's d orbitals hold 9.57 electrons, and dxy + dx²−y² − (dxz + dyz)/2 − dz² is 0.00, with z along the axis of Vzz. These counts move charge from anions to cations, so they compare only between sites with like neighbours, and to about 0.03 electron. A positive imbalance makes Vzz more positive, but uneven p orbitals, which aren't counted, often outweigh it.", "The isomer shift is against a source in Pt, from the density at the nucleus by a straight line that is fitted to the measured shifts of 12 sites. It misses those by nearly a fifth of their range, so the shift isn't given as a value."]}, "run_times": {"this_property": ["r²SCAN single point with electric field gradients (12 atoms, 900 k-points): 1.9 min on 4 vCPUs (Intel Xeon).", "r²SCAN single point with electric field gradients on a coarser k-mesh as a check (12 atoms, 384 k-points): 86 s on 4 vCPUs (Intel Xeon).", "r²SCAN single point (12 atoms, 384 k-points): 19 s on 16 vCPUs (AMD EPYC).", "Together these used 18 vCPU-minutes."]}}